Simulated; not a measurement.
{"formula": "YbZnIn", "space_group": "P6_3/mmc", "property": "electron–phonon coupling and superconductivity", "method": {"name": "An attempt at harmonic phonons and their coupling to the electrons by linear response in PBEsol, with spin–orbit coupling", "program": "dft", "known_error": "In our tests on 11 heavy superconductors it gave 0.4 to 3.4 times the measured transition temperatures, and typically 0.8 times, but no crystal in those tests has f electrons among its bands."}, "notes": ["The second relaxation has no spin–orbit coupling.", "It's in PBEsol since we don't run r²SCAN's linear response with spin–orbit coupling.", "The remaining notes are on the crystal's structure and ground state.", "A real form can lie above another if it is made at high pressure or temperature. DFT can also misrank two forms, as r²SCAN puts rutile above anatase, and hcp Co above bcc.", "r²SCAN binds trivalent Yb too weakly, by about 0.6 eV for each Yb atom beyond its usual error, and divalent YbCl₂ by 0.4, in our tests against measurement. It also puts Yb's filled 4f levels too high, which narrows the gap of a compound of divalent Yb or closes it."], "caution": "The crystal's structure or ground state is in some doubt; see the notes after the results.", "values": {"electron_phonon_coupling_lambda": null, "superconducting_temperature_K": null}, "structure": {"cell": {"a": 4.691, "c": 7.139}, "sites": [["Yb", "2a", 0, 0, 0], ["Zn", "2c", "1/3", "2/3", 0.25], ["In", "2d", "1/3", "2/3", 0.75]], "relaxed_in": "r²SCAN", "starting_structure": "a calculated one from the Materials Project"}, "ground_state": {"method": "r²SCAN", "program": "dft", "energy_above_hull_meV_per_atom": 13, "magnetic_order": "none"}, "notes_on_the_results": {"notes": ["No value is given. In PBEsol it has an imaginary harmonic phonon, of 4.1i meV at q = (0.33, 0.33, 0) in the reciprocal axes of the cell that is given. The crystal may distort, or be held by its atoms' own motion, or the functional may be wrong. A mode this small can also come from too few k-points. Over the two modes of that frequency, Zn has 63% of the atoms' mean square displacement and In 32%. That displacement is 95% along c. Of the mean square motion between Zn and its nearest neighbours (In), nearly all is across the bonds. For the linear response, the crystal was first relaxed again in PBEsol, where its volume is 3.6% smaller and its cell's proportions change by 3%. PBEsol treats the f electrons of Yb as ordinary band electrons, which is wrong where they are nearly localised.", "The remaining notes are on the crystal's structure and ground state.", "The crystal lies 13 meV per atom above another structure of this formula, one from OQMD in space group Pnma.", "Spin–orbit coupling takes the ground state's density of states at the Fermi level from 0.68 to 1.12 per eV per atom. So large a change may come from a sharp peak, and is then unreliable."]}, "run_times": {"this_property": ["PBEsol single point, 2 runs (6 atoms): 5 s (100 k-points) and 9 s (847 k-points) on 4 vCPUs (AMD EPYC).", "PBEsol relaxation (6 atoms, 384 k-points, 5 steps): 11 s on 4 vCPUs (AMD EPYC).", "PBEsol+SOC DFPT electron–phonon coupling with its ground state, Boltzmann resistivity and Eliashberg equations, stopped early after an imaginary phonon (6 atoms, 144 k-points, 18-point q-mesh): 3.7 min on 60 vCPUs (Intel Xeon).", "Together these used 3.7 vCPU-hours."]}}